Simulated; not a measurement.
{"material": "amorphous LaAlO₃", "defect": "Sn in place of Al", "method": "These results are calculated by density functional theory, in the hybrid HSE06 unless a key names another functional. The film is modelled by 6 periodic cells, with no surface, which were chosen from 8 for a low energy and a wide gap. First the learned potential PET-MAD-S 1.6 quenched them from the melt at about 60 K/ps, with springs to keep hot anions from pairing. r²SCAN then aged each by keeping whichever of over 100 local disturbances lowered it, and r²SCAN+rVV10 relaxed it to zero stress. Plain r²SCAN then relaxed its atoms once more. Each site is a random Al atom of a cell. The film only relaxes about the defect, and isn't melted or annealed with it, so an impurity that was there during growth may be bonded otherwise. Our plane-wave PAW DFT code relaxed each charge at fixed volume and spin, first in r²SCAN (500 eV) from distorted starts and from the neighbouring charges' structures, and then in HSE06 (450 eV) from the best of those, at the k-point (¼, ¼, ¼), with Γ too for the band edges. Spin–orbit coupling and zero-point motion are left out. Charged cells have Kumagai and Oba's correction, and vertical levels that of Gake et al., both in our own code, with the film's dielectric constants from perturbation theory in r²SCAN, at Γ in one to three of its cells.", "known_error": "In our tests, mostly on vacancies, H and main-group guests in oxides and nitrides, a site's thermodynamic level in HSE06 moved by 0.05 eV in VASP at the same structures (root mean square), by 0.2 in a cell four times as large, and by 0.2 with 60% more starts, which moved a mean of six sites by 0.1. Most hardly moved, and a few by 1 eV or more. Those starts moved HSE06's vertical levels by 0.4 eV, and formation energies in both HSE06 and r²SCAN by 0.2, apart from two sites in Si₃N₄. Where we compared them, HSE06's gaps of such cells lay from about 1.5 eV under measured ones (SiO₂ and AlN) to about 1 over (Nb₂O₅), so whether a level near an edge is in a real film's gap isn't settled.", "check_against_measurements": "In HSE06, eleven vertical levels in amorphous oxides were 0.9 eV from measured absorption, photoemission and detrapping energies (root mean square), which misses our bar of 0.6, though an absorption also has the attraction that these leave out. The error in a change was 1.2 eV, against 2.1 for predicting none. HSE06's thermodynamic levels in two silicate glasses failed against redox potentials in melts: under 80% of pairs were in order, and changes were worse than predicting none. A melt compensates each charge and these cells don't, and the errors follow the defect's charge, by about 1 eV for each unit.", "definitions": "A level is the Fermi level at which two relaxed charges are equal in energy, whatever barrier lies between them. A vertical level keeps the atoms of its first charge, and has no attraction between electron and hole. Each method's edges are its own highest filled and lowest empty levels of the same cell with nothing added. They can be tail states, and they and the film's own traps can lie on the miscoordinated atoms that a fast quench leaves. U is the level at which a charge gains an electron less that at which it loses one. It is given only at sites where every carrier is on or beside the defect, and the spin on the Sn changes in both steps with no bond between anions made or broken, so its mean needn't be the difference of the mean levels. A carrier counts as spread if under about half of it lies in a sphere of 15 atoms' volume. So small a cell can't hold a shallow, hydrogen-like state. A state with no unpaired electron is spin-restricted. Each method has its own state of each charge, which is the lowest that it found, except that one with a spread carrier has to be 0.7 eV lower to count, and one with a carrier trapped elsewhere 0.5 eV. Charges that weren't tried can be lower, as the film itself can trap further carriers. A bond is any contact within 0.45 Å of the covalent radii's sum that no third atom bridges at over 80°. Formation energies have the Fermi level at the method's own valence edge, and exchange atoms with grey Sn and fcc Al. They leave out what the glass itself gained, where undoing the defect shows a gain. If the Sn held all the change, its formal valence would be the charge plus 3. An atom's spin or share is that in its Voronoi cell.", "charges_tried": ["+1", "0", "−1"], "site": "5 of 6", "place_angstrom": [2.77, 9.16, 10.23], "bonds_of_the_Al_that_was_there_in_r2scan": "O at 1.72, O at 1.76, O at 1.76, O at 1.78 Å", "the_host_cells_atoms_by_number_of_bonds_in_r2scan": {"Al": {"4": 17, "5": 4}, "La": {"5": 2, "6": 3, "7": 13, "8": 3}, "O": {"3": 23, "4": 38, "5": 2}}, "structure_before_relaxing_made_from_the_r2scan_host": {"lattice_angstrom": [[12.096, -0.073, 0.108], [-0.079, 11.02, -0.047], [0.104, -0.046, 11.244]], "positions_angstrom": {"Al1": [0.77, 8.32, 5.55], "Al2": [2.89, 8.77, 4.11], "Al3": [4.6, 5.72, 1.09], "Al4": [5.71, 1.34, 2.55], "Al5": [9.34, 0.6, 2.74], "Al6": [5.94, 9.63, 8.11], "Al7": [11.64, 0.06, 6.78], "Al8": [9.26, 5.46, 4.61], "Al9": [7.1, 4.08, 8.03], "Al10": [11.42, 5.72, 6.35], "Al11": [1.93, 6.3, 7.54], "Al12": [6.08, 7.78, 10.46], "Al13": [5.08, 6.49, 6.6], "Al14": [11.59, 6.5, 3.32], "Al15": [3.02, 8.82, 7.15], "Al16": [7.51, 5.33, 10.33], "Al17": [8.92, 10.6, 7.87], "Al18": [7.37, 9.77, 1.69], "Al19": [12.08, 1.27, 9.54], "Al20": [9.85, -0.16, 10.96], "La21": [2.31, 1.0, 4.18], "La22": [10.64, 4.57, 9.66], "La23": [2.7, 2.01, 0.45], "La24": [9.86, 9.1, 4.39], "La25": [9.48, 7.28, 0.85], "La26": [8.74, 2.22, 5.39], "La27": [1.43, 6.04, 11.43], "La28": [11.6, 3.18, 2.11], "La29": [7.63, 3.83, 2.19], "La30": [2.76, 5.39, 3.71], "La31": [8.23, 7.25, 7.61], "La32": [3.66, 0.78, 8.26], "La33": [4.22, 4.38, 9.4], "La34": [6.47, 6.92, 3.92], "La35": [6.75, 1.45, 10.27], "La36": [4.19, 9.48, 1.5], "La37": [0.3, 10.07, 1.31], "La38": [5.9, 10.49, 5.09], "La39": [1.32, 3.11, 7.17], "La40": [5.02, 3.24, 5.57], "La41": [11.62, 8.39, 9.1], "O42": [11.49, 2.68, 8.63], "O43": [7.3, 10.29, 7.16], "O44": [4.6, 9.65, 7.0], "O45": [2.32, 9.49, 5.63], "O46": [11.35, 8.01, 2.48], "O47": [9.45, 2.34, 2.91], "O48": [8.75, 7.04, 5.16], "O49": [3.62, 3.14, 7.52], "O50": [7.16, 2.69, 7.01], "O51": [4.24, 8.27, 10.6], "O52": [6.11, 10.66, 2.53], "O53": [11.71, 9.58, 5.78], "O54": [2.76, 3.28, 4.66], "O55": [4.47, 2.16, 10.04], "O56": [4.62, 8.75, 3.91], "O57": [11.27, 0.91, 11.1], "O58": [-0.23, -0.1, 8.42], "O59": [3.54, 6.91, 1.84], "O60": [8.41, 5.06, 8.61], "O61": [12.29, 3.92, 11.41], "O62": [4.32, 0.97, 5.65], "O63": [11.53, 6.98, 5.07], "O64": [2.51, 9.65, 8.6], "O65": [7.77, 4.57, 4.43], "O66": [1.98, 5.44, 9.04], "O67": [6.65, 3.78, 9.73], "O68": [1.1, 1.65, 2.17], "O69": [12.77, 1.2, 6.09], "O70": [11.29, 6.51, 10.73], "O71": [5.56, -0.17, 9.3], "O72": [1.31, 8.35, 10.8], "O73": [10.83, -0.25, 2.89], "O74": [5.66, 6.04, -0.34], "O75": [2.19, 9.79, 2.88], "O76": [5.73, 5.24, 2.34], "O77": [1.04, 5.3, 6.37], "O78": [2.63, 10.62, 0.06], "O79": [8.4, 11.07, 4.15], "O80": [8.85, 0.26, 9.56], "O81": [6.43, 9.0, 0.47], "O82": [10.46, 9.27, 11.1], "O83": [8.1, 8.48, 2.64], "O84": [10.34, 4.51, 5.63], "O85": [10.87, 6.28, 7.9], "O86": [10.03, 5.63, 3.01], "O87": [1.72, 1.71, 9.43], "O88": [9.61, 9.0, 7.96], "O89": [6.29, 7.61, 6.07], "O90": [1.84, 7.41, 4.37], "O91": [8.64, 4.79, 0.24], "O92": [3.54, 7.05, 7.26], "O93": [5.81, 5.16, 7.52], "O94": [4.0, 1.18, 2.36], "O95": [3.38, 4.54, 0.5], "O96": [6.25, 8.08, 8.74], "O97": [9.91, 0.51, 6.69], "O98": [7.94, 7.06, 10.34], "O99": [1.18, 7.84, 7.22], "O100": [4.66, 5.67, 5.09], "O101": [8.62, 0.02, 1.17], "O102": [6.44, 2.14, 1.2], "O103": [12.73, 5.33, 2.68], "O104": [6.43, 2.05, 4.0], "Sn105": [2.77, 9.16, 10.23]}}, "gap_in_hse06_ev": 5.19, "gap_in_r2scan_ev": 4.09, "levels": [{"charges": "+1/0", "above_valence_edge_in_hse06_ev": 3.64, "below_conduction_edge_in_hse06_ev": 1.55, "above_valence_edge_in_r2scan_ev": 2.77}, {"charges": "0/−1", "above_valence_edge_in_hse06_ev": 2.06, "below_conduction_edge_in_hse06_ev": 3.14, "above_valence_edge_in_r2scan_ev": 1.33}, {"charges": "+1/−1", "above_valence_edge_in_hse06_ev": 2.85, "below_conduction_edge_in_hse06_ev": 2.34, "above_valence_edge_in_r2scan_ev": 2.05}], "vertical_levels": [{"from_charge": "+1", "to_charge": "0", "above_valence_edge_in_hse06_ev": 5.41, "below_conduction_edge_in_hse06_ev": -0.22, "notes_on_hse06": ["Here it lies within the conduction band."]}, {"from_charge": "0", "to_charge": "+1", "above_valence_edge_in_hse06_ev": 1.49, "below_conduction_edge_in_hse06_ev": 3.71}, {"from_charge": "0", "to_charge": "−1", "above_valence_edge_in_hse06_ev": 4.38, "below_conduction_edge_in_hse06_ev": 0.82}, {"from_charge": "−1", "to_charge": "0", "above_valence_edge_in_hse06_ev": 0.68, "below_conduction_edge_in_hse06_ev": 4.51}], "u_by_charge_in_hse06_ev": {"0": -1.58}, "states_in_hse06": [{"charge": "+1", "unpaired_electrons": 0, "lowest_of_the_charges_tried_at_fermi_levels": "below 2.85 eV", "formation_energy_in_r2scan_ev": 3.16, "correction_included_in_hse06_ev": 0.26, "bonds_of_the_added_Sn": "O at 1.90, O at 1.92, O at 1.95, O at 1.95 Å", "unpaired_electrons_tried_in_either_method": [0], "starts": {"HSE06": 1, "r²SCAN": 10}, "largest_force_ev_per_angstrom": 0.02, "relaxed_positions_of_atoms_that_moved_over_0.15_angstrom": {"Al12": [6.25, 7.74, 10.47], "O43": [7.22, 10.45, 7.24], "O51": [4.35, 8.06, 10.67], "O64": [2.41, 9.79, 8.39], "O71": [5.36, -0.27, 9.4], "Sn105": [2.88, 9.17, 10.13]}}, {"charge": "0", "unpaired_electrons": 1, "carriers": "on or beside the defect", "formation_energy_in_r2scan_ev": 5.93, "bonds_of_the_added_Sn": "O at 1.98, O at 2.04, O at 2.04, O at 2.23 Å", "atoms_with_most_spin": [{"atom": "Sn105", "spin": 0.42}, {"atom": "O64", "spin": 0.18, "from_the_added_atom_angstrom": 2.0, "bonds": "Al at 1.78, Sn at 2.04, La at 2.41 Å"}, {"atom": "O51", "spin": 0.15, "from_the_added_atom_angstrom": 2.2, "bonds": "Al at 1.91, Al at 1.98, Sn at 2.23, La at 2.46 Å"}], "other_minima": [{"uncorrected_energy_over_this_in_hse06_ev": 0.25, "unpaired_electrons": 1}], "unpaired_electrons_tried_in_either_method": [1], "starts": {"HSE06": 2, "r²SCAN": 14}, "largest_force_ev_per_angstrom": 0.034, "relaxed_positions_of_atoms_that_moved_over_0.15_angstrom": {"Al2": [2.94, 8.39, 3.76], "Al3": [4.58, 6.24, 1.05], "Al8": [9.32, 5.59, 4.53], "Al12": [6.37, 7.68, 10.57], "Al14": [11.89, 6.51, 3.35], "Al15": [3.05, 8.84, 6.97], "La24": [9.74, 9.23, 4.68], "La25": [9.61, 7.26, 0.94], "La27": [1.23, 6.06, 11.47], "La29": [7.56, 3.96, 2.14], "La30": [2.82, 5.17, 3.5], "La33": [4.24, 4.42, 9.57], "La36": [4.33, 9.63, 1.58], "O45": [2.4, 9.19, 5.37], "O46": [11.8, 7.72, 2.08], "O51": [4.49, 7.75, 11.2], "O56": [4.7, 8.91, 3.95], "O59": [3.61, 7.21, 2.37], "O64": [2.33, 9.79, 8.29], "O65": [7.85, 4.67, 4.3], "O67": [6.7, 3.64, 9.69], "O73": [10.8, -0.43, 2.93], "O74": [5.82, 5.91, -0.43], "O75": [2.22, 9.71, 2.75], "O76": [5.83, 5.62, 2.2], "O78": [2.82, 10.58, -0.02], "O81": [6.58, 9.05, 0.47], "O86": [10.16, 5.8, 2.99], "O88": [9.59, 9.01, 7.77], "O90": [1.59, 7.23, 4.12], "O95": [3.34, 4.97, 0.69], "O96": [6.27, 8.13, 8.88], "O98": [8.08, 7.0, 10.38], "O103": [12.76, 5.09, 2.72], "Sn105": [3.01, 8.91, 10.0]}}, {"charge": "−1", "unpaired_electrons": 0, "carriers": "on or beside the defect", "lowest_of_the_charges_tried_at_fermi_levels": "above 2.85 eV", "formation_energy_in_r2scan_ev": 7.25, "correction_included_in_hse06_ev": -0.07, "bonds_of_the_added_Sn": "O at 2.00, O at 2.02, O at 2.07 Å", "unpaired_electrons_tried_in_either_method": [0, 2], "starts": {"HSE06": 1, "r²SCAN": 30}, "largest_force_ev_per_angstrom": 0.041, "relaxed_positions_of_atoms_that_moved_over_0.15_angstrom": {"Al2": [2.76, 8.67, 3.99], "Al3": [4.73, 6.09, 0.95], "Al5": [9.46, 0.71, 2.75], "Al8": [9.34, 5.62, 4.46], "Al12": [6.61, 7.91, 10.77], "Al14": [11.99, 6.63, 3.42], "Al18": [7.48, 9.9, 1.62], "La25": [9.71, 7.22, 1.01], "La28": [11.63, 3.32, 2.16], "La29": [7.47, 3.79, 2.1], "La30": [3.03, 5.28, 3.35], "La34": [6.46, 6.95, 3.72], "La35": [6.73, 1.25, 10.32], "La38": [5.83, 10.33, 5.18], "O45": [2.29, 9.33, 5.56], "O46": [11.52, 8.11, 2.56], "O48": [8.76, 7.18, 5.06], "O50": [7.23, 2.81, 6.85], "O51": [5.85, 7.58, 12.42], "O52": [6.2, 10.58, 2.65], "O54": [2.94, 3.25, 4.44], "O56": [4.5, 8.65, 3.88], "O59": [3.26, 7.0, 1.57], "O60": [8.31, 5.18, 8.62], "O64": [2.36, 9.71, 8.45], "O65": [7.8, 4.87, 4.08], "O67": [6.75, 3.59, 9.65], "O68": [1.19, 1.81, 2.19], "O71": [5.4, -0.21, 9.27], "O73": [10.96, -0.13, 2.9], "O74": [5.71, 5.88, -0.58], "O76": [5.47, 5.21, 2.34], "O77": [0.92, 5.22, 6.44], "O81": [6.7, 9.69, 0.08], "O83": [8.24, 8.58, 2.48], "O84": [10.21, 4.57, 5.62], "O86": [10.34, 5.75, 3.02], "O90": [1.61, 7.35, 4.17], "O94": [4.04, 1.04, 2.41], "O96": [6.36, 8.1, 9.0], "O98": [8.12, 7.01, 10.62], "O101": [8.74, 0.18, 1.21], "O102": [6.36, 2.02, 1.2], "O103": [12.9, 5.32, 2.62], "Sn105": [3.01, 8.91, 10.16]}}]}